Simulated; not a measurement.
{"formula": "Au4In3Sb", "space_group": "Pmm2", "property": "relaxed structure and formation energy", "method": {"name": "r²SCAN", "program": "dft", "known_error": "On alloys and other crystals with few anions or none in our tests, it missed measured formation enthalpies by 0.05 eV per atom and volumes by 1.5% on average. Its competing phases and elements may have used any of our builds. Put on one zero, their energies agreed within 0.13 meV per atom in nine of ten, but about one magnetic run in fifty ended in another state."}, "notes": ["A learned potential took the relaxation's first steps, and DFT finished it. No distortion of lower symmetry was looked for, except any that an order of spins or orbitals brings, so the crystal may be unstable against one.", "The values with spin–orbit coupling rest on a further run, with no atom moved. All the others leave it out.", "The hull is built from a list of measured and predicted phases of these elements, in the same method. Most of those were relaxed by a learned potential and then loosely by DFT, which in a few left the potential's cell as it was.", "In our tests the cohesive energies of 22 transition metals missed by 0.4 eV per atom on average, and a compound carries its elements' errors in proportion.", "The states at the Fermi level are averaged over about 0.1 eV.", "A label such as Au1 counts that element's sites, in the structure's order.", "The formation energy is relative to fcc Au, tetragonal In and rhombohedral Sb.", "Our list of phases has no other structure of this formula, so none was compared."], "structure": {"cell": {"a": 3.937, "b": 4.075, "c": 10.745}, "sites": [["Au", "1a", 0, 0, 0], ["Au", "1b", 0, 0.5, 0.1967], ["Au", "1c", 0.5, 0, 0.5089], ["Au", "1d", 0.5, 0.5, 0.6971], ["In", "1a", 0, 0, 0.7376], ["In", "1b", 0, 0.5, 0.457], ["In", "1c", 0.5, 0, 0.248], ["Sb", "1d", 0.5, 0.5, 0.9562]], "relaxed_in": "r²SCAN", "before_relaxation": {"source": "a calculated one, made by putting other elements into a structure from the Materials Project or the Crystallography Open Database and relaxing it with the learned potential PET-OMat", "space_group": "Pmm2", "cell": {"a": 3.812, "b": 4.31, "c": 10.849}, "sites": [["Au", "1a", 0, 0, 0], ["Au", "1b", 0, 0.5, 0.1873], ["Au", "1c", 0.5, 0, 0.5015], ["Au", "1d", 0.5, 0.5, 0.6819], ["In", "1a", 0, 0, 0.7335], ["In", "1b", 0, 0.5, 0.4476], ["In", "1c", 0.5, 0, 0.2406], ["Sb", "1d", 0.5, 0.5, 0.9445]]}}, "values": {"formation_energy_eV_per_atom": -0.19, "energy_above_hull_meV_per_atom": 34, "cohesive_energy_eV_per_atom": 3.12, "band_gap_eV": 0.0, "states_at_fermi_level_per_eV_per_atom": 0.32, "unenhanced_sommerfeld_coefficient_mJ_per_K2_per_mol_of_atoms": 0.77, "density_g_per_cm3": 12.08, "volume_Å3_per_atom": 21.55, "magnetic_order": "none", "formation_energy_with_spin_orbit_eV_per_atom": -0.192, "band_gap_with_spin_orbit_eV": 0.0, "states_at_fermi_level_with_spin_orbit_per_eV_per_atom": 0.33, "dimensions_of_bonding": 3, "is_polar": true, "nearest_neighbours_Å": {"Au–Sb": 2.78, "Au–In": 2.8}, "neighbours": {"Au1": "3 In (1 at 2.82 and 2 at 3.31 Å), 4 Sb at 2.87 Å and 2 Au at 2.94 Å", "Au2": "5 In (1 at 2.80 and 4 at 2.89 Å), 2 Au at 2.94 Å and 2 Sb at 3.25 Å", "Au3": "7 In (1 at 2.80, 4 at 2.89 and 2 at 3.15 Å) and 2 Au at 2.87 Å", "Au4": "1 Sb at 2.78 Å, 6 In (4 at 2.87 and 2 at 3.25 Å) and 2 Au at 2.87 Å", "In1": "7 Au (1 at 2.82, 4 at 2.87 and 2 at 3.15 Å)", "In2 and In3": "7 Au (5 at 2.80 to 2.89 and 2 at 3.25 to 3.31 Å)", "Sb": "7 Au (1 at 2.78, 4 at 2.87 and 2 at 3.25 Å)"}, "shortest_distances_of_other_pairs_Å": {"In–In": 3.62, "In–Sb": 3.68, "Sb–Sb": 3.94}, "lowest_mixture_of_other_formulas": [{"formula": "AuIn", "space_group": "Cmcm", "share_of_atoms": 0.5, "formation_energy_eV_per_atom": -0.28, "structure_is_from": "our own calculations"}, {"formula": "Au2InSb", "space_group": "P-6m2", "share_of_atoms": 0.5, "formation_energy_eV_per_atom": -0.167, "structure_is_by_analogy": true}], "energy_above_that_mixture_meV_per_atom": 34}, "notes_on_the_results": {"notes": ["No lower state came from starting with parallel spins."]}, "run_times": {"relaxation_and_ground_state": ["The learned potential PET-MAD, first guess at the structure, which DFT may not use (8 atoms): 19 s on 4 vCPUs (AMD EPYC).", "r²SCAN single point, 5 runs (8 atoms): from 13 s (196 k-points, light settings) to 35 s (528 k-points) on 4 vCPUs (AMD EPYC), summing to 1.9 min.", "r²SCAN relaxation, 2 runs (8 atoms, 6 steps): 17 s (240 k-points) and 24 s (528 k-points) on 16 vCPUs (AMD EPYC).", "r²SCAN single point with band energies (8 atoms, 270 k-points, bands at 243 k-points): 14 s on 16 vCPUs (AMD EPYC).", "r²SCAN single point with density of states (8 atoms, 120 k-points, 960-point k-mesh for the density of states): 34 s on 4 vCPUs (AMD EPYC).", "r²SCAN+SOC single point with density of states (8 atoms, 120 k-points, 960-point k-mesh for the density of states): 40 s on 16 vCPUs (AMD EPYC).", "Together these used 36 vCPU-minutes."]}}